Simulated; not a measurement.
{"formula": "BaAsTeO6", "space_group": "P312", "property": "phonon spectrum", "method": {"name": "harmonic phonons by finite displacements in r²SCAN", "program": "Our DFT code for the forces and phonopy 4.13 for the interpolation, with our own scripts for the force constants and sums", "known_error": "In our tests of r²SCAN, 11 of 136 crystals with a measured structure had an imaginary mode, and in 7 crystals whose lowest mode was at 20i to 73i cm⁻¹, VASP's lay within 9 cm⁻¹ of it."}, "notes": ["The force constants are from frozen waves at 4 distinct wavevectors, on a superlattice that is at least 10 Å across.", "The electrons are smeared by 0.15 eV, which weakens any anomaly that comes from the Fermi surface.", "The zone's boundary is listed only where a wave doubles the cell.", "The k-points can move a metal's low modes far: in our tests a denser mesh raised one by half in one metal, and made a large imaginary one real in another.", "The spectrum is that of this magnetic state, and weak moments that the real metal lacks could hide an instability.", "The dispersion's lines are in the reciprocal axes of the conventional cell, and run from Γ up to the wave that doubles the primitive cell. A point with * is interpolated, which is least sure for the lowest branches, and can make a real mode imaginary. A mode with * that lies below the lowest calculated one may be the interpolation's own error.", "A negative frequency is an imaginary one.", "The values leave out spin–orbit coupling.", "The remaining notes are on the crystal's structure and ground state.", "Without a U, r²SCAN can turn an insulating oxide or halide with moments into a metal.", "r²SCAN can give a metal moments that are too large, or that the real one lacks, and can choose the wrong order."], "caution": "Some of these results are doubtful; see the notes after them.", "structure": {"cell": {"a": 5.251, "c": 5.765}, "sites": [["Ba", "1a", 0, 0, 0], ["As", "1d", "1/3", "2/3", 0.5], ["Te", "1f", "2/3", "1/3", 0.5], ["O", "6l", 0.0291, 0.4009, 0.6879]], "relaxed_in": "r²SCAN", "starting_structure": "a calculated one from the Alexandria database"}, "values": {"has_imaginary_modes": true, "most_imaginary_frequency_cm-1": -493, "most_imaginary_at": "L", "highest_frequency_cm-1": 664, "optical_frequencies_at_gamma_cm-1": [37, 93, 93, 143, 172, 187, 187, 259, 259, 276, 339, 339, 355, 355, 450, 450, 480, 500, 500, 545, 566, 611, 611, 651], "frequencies_at_zone_boundary_cm-1": {"L": [-493, -44, 64, 79, 80, 100, 115, 179, 191, 199, 210, 242, 245, 266, 285, 358, 358, 407, 416, 514, 522, 528, 543, 558, 605, 626, 651], "M": [-488, -38, 54, 79, 85, 96, 102, 181, 188, 208, 211, 243, 244, 269, 286, 357, 358, 401, 416, 514, 528, 529, 548, 551, 610, 628, 651], "A": [-51, 58, 58, 67, 75, 75, 123, 179, 179, 179, 221, 260, 260, 344, 344, 354, 354, 387, 455, 455, 483, 508, 508, 603, 603, 644, 662]}, "dispersion_cm-1": {"(ζ, 0, 0)": {"ζ = 0": [0, 0, 0, 37, 93, 93, 143, 172, 187, 187, 259, 259, 276, 339, 339, 355, 355, 450, 450, 480, 500, 500, 545, 566, 611, 611, 651], "ζ = 1/4*": [-315, -51, 42, 60, 77, 84, 121, 145, 176, 195, 197, 241, 262, 306, 329, 353, 369, 408, 430, 496, 515, 527, 555, 566, 610, 618, 651], "ζ = 1/2": [-488, -38, 54, 79, 85, 96, 102, 181, 188, 208, 211, 243, 244, 269, 286, 357, 358, 401, 416, 514, 528, 529, 548, 551, 610, 628, 651]}, "(ζ, ζ, 0)": {"ζ = 0": [0, 0, 0, 37, 93, 93, 143, 172, 187, 187, 259, 259, 276, 339, 339, 355, 355, 450, 450, 480, 500, 500, 545, 566, 611, 611, 651], "ζ = 1/3*": [-512, -38, -20, 66, 75, 96, 107, 137, 162, 188, 229, 230, 234, 260, 295, 331, 382, 405, 457, 499, 519, 522, 553, 554, 610, 632, 653], "ζ = 1/2": [-488, -38, 54, 79, 85, 96, 102, 181, 188, 208, 211, 243, 244, 269, 286, 357, 358, 401, 416, 514, 528, 529, 548, 551, 610, 628, 651]}, "(0, 0, ζ)": {"ζ = 0": [0, 0, 0, 37, 93, 93, 143, 172, 187, 187, 259, 259, 276, 339, 339, 355, 355, 450, 450, 480, 500, 500, 545, 566, 611, 611, 651], "ζ = 1/4*": [35, 36, 45, 69, 86, 88, 106, 169, 181, 185, 259, 261, 263, 340, 342, 355, 355, 445, 451, 455, 490, 502, 505, 607, 608, 612, 662], "ζ = 1/2": [-51, 58, 58, 67, 75, 75, 123, 179, 179, 179, 221, 260, 260, 344, 344, 354, 354, 387, 455, 455, 483, 508, 508, 603, 603, 644, 662]}}, "density_of_states": {"bin_width_cm-1": 40, "percent_of_modes": [2, 8, 9, 3, 9, 6, 6, 4, 6, 4, 7, 1, 8, 8, 2, 7, 4], "percent_imaginary": 6.9}, "mean_frequency_cm-1": null, "zero_point_energy_meV_per_atom": null, "vibrational_entropy_J_per_K_mol_atoms": null, "isochoric_heat_capacity_J_per_K_mol_atoms": null}, "ground_state": {"method": "r²SCAN", "program": "our DFT code", "energy_above_hull_meV_per_atom": 154, "magnetic_order": "ferromagnetic", "kind_of_order_is_decided_in_this_method": false}, "notes_on_the_results": {"notes": ["The imaginary modes weren't calculated again with more k-points, although too few can make one where the bands are steep.", "There are imaginary modes at 3 of the 4 wavevectors that were calculated. The lowest calculated mode is 493i cm⁻¹ at L. It has 97% of its kinetic energy on O, and moves the atoms mostly perpendicular to c. O moves furthest. So in r²SCAN the crystal would distort at 0 K, but that functional can invent such a mode in a magnetic metal. In our test it gave a stable ferromagnet (hcp Co) a mode of about 250i cm⁻¹ in two codes, where PBEsol has a real one at 266 cm⁻¹.", "The sums over the modes don't count as values, since they need every mode to be real. With every imaginary mode, which is 6.9% of all, taken as a real one of the same size, the sums over the zone give a mean frequency of 324 cm⁻¹, a zero-point energy of 60.2 meV per atom, and at 298 K an entropy of 23.5 and a heat capacity of 19.7 J/(K·mol of atoms).", "It's calculated as a metal, without LO–TO splitting, so if the real crystal has a gap, the top of each band of modes may be too low.", "The forces are those of its calculated ferromagnetic order at 0 K.", "The remaining notes are on the crystal's structure and ground state.", "The magnetic order is undecided, since no order with opposed spins was tried.", "By the formula's charges, its Te has a partly filled s shell, so in the real crystal those ions may split into two valences, and have no moments. In our tests the lowest forms of BaBiO₃, SrBiO₃ and BiO₂ had two Bi sites and no moments."]}, "run_times": {"this_property": ["Our DFT code, r²SCAN single point (9 atoms, 8×8×8 k-mesh, spin-polarised): 50 s on 4 vCPUs (Intel Xeon).", "Our DFT code, r²SCAN single point, 46 runs (spin-polarised): from 43 s (9 atoms, 8×8×8 k-mesh) to 2.4 min (18 atoms, 256 k-points) on 16 vCPUs, summing to 75 min.", "phonopy, phonon spectrum and thermal properties from given force constants (9 atoms): 1 s on 4 vCPUs (AMD EPYC).", "phonopy, phonon density of states from given force constants (9 atoms): 1 s on 4 vCPUs (AMD EPYC).", "phonopy, phonon dispersion from given force constants (9 atoms): 1 s on 4 vCPUs (AMD EPYC).", "Together these used 20 vCPU-hours."]}}